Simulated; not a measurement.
{"formula": "BaPdTe", "space_group": "I4_1md", "property": "electronic permittivity and Born charges", "method": {"name": "HSE06 perturbation theory, with the ions held, on the structure from r²SCAN+rVV10", "program": "dft", "known_error": "In our tests of HSE06 on 19 crystals without moments, the electronic permittivity was typically 2% from the measured one, and at worst 35% too low."}, "notes": ["The indices and the reflectance, at normal incidence, hold well below the gap and above the vibrations, and the polarisability is by Clausius and Mossotti's relation. A single permittivity is a mean over directions, and the single index and the reflectance follow from the mean electronic permittivity. The principal indices are listed lowest first, and the birefringence is their spread.", "Tensors have x along a and y in the plane of a and b, and a Born tensor is that of the atom at its site's listed position, with a row for each direction of the field.", "The structure's stability wasn't tested in HSE06.", "The values leave out spin–orbit coupling.", "The remaining notes are on the crystal's structure and ground state.", "Without spin–orbit coupling, a narrow gap in r²SCAN+rVV10 of a compound of Sb, Te, Hg or Tl can be too wide as well as too narrow."], "caution": "Some of these results are doubtful; see the notes after them.", "structure": {"cell": {"a": 4.625, "c": 16.292}, "sites": [["Ba", "4a", 0, 0, 0], ["Pd", "4a", 0, 0, 0.4178], ["Te", "4a", 0, 0, 0.584]], "relaxed_in": "r²SCAN+rVV10", "starting_structure": "a calculated one from the Alexandria database"}, "values": {"electronic_permittivity": 9.2, "refractive_index": 3.03, "principal_refractive_indices": [2.941, 2.941, 3.208], "birefringence": 0.268, "reflectance_below_the_gap": 0.254, "electronic_polarisability_Å3_per_formula_unit": 15.2, "electronic_permittivity_tensor": [[8.65, 0, 0], [0, 8.65, 0], [0, 0, 10.3]], "born_charges_e": [{"site": "Ba", "mean": 2.77, "tensor": [[2.78, 0, 0], [0, 3.07, 0], [0, 0, 2.45]]}, {"site": "Pd", "mean": -0.92, "tensor": [[-0.71, 0, 0], [0, -1.37, 0], [0, 0, -0.67]]}, {"site": "Te", "mean": -1.85, "tensor": [[-2.05, 0, 0], [0, -1.73, 0], [0, 0, -1.78]]}]}, "ground_state": {"method": "r²SCAN+rVV10", "program": "dft", "energy_above_hull_meV_per_atom": 60, "magnetic_order": "none"}, "notes_on_the_results": {"notes": ["Where the gap without exact exchange is narrow or closed, as it is here, HSE06's electronic permittivity can be far off.", "The remaining notes are on the crystal's structure and ground state.", "Another structure of this formula, one from Alexandria in space group P6_3/mmc, lies 11 meV per atom below the crystal."]}, "run_times": {"this_property": ["HSE06 single point (6 atoms, 75 k-points): 14 s on 16 vCPUs (AMD EPYC).", "HSE06 DFPT permittivity and Born charges with their ground state (6 atoms, 75 k-points, 1,152-point k-mesh for the field's response in a reduced basis, 4,576-point k-mesh for the sum of the electric susceptibility, 3×3×3 k-mesh for the exact exchange in that response): 30 min on 32 vCPUs (Intel Xeon).", "Together these used 16 vCPU-hours."]}}